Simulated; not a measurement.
{"formula": "SnTa2O6", "space_group": "C2/c", "property": "point defect", "of": {"defect": "F on O's site", "site": ["O", "8f", 0.073, 0.08, 0.5945]}, "method": {"name": "r²SCAN supercell at one k-point, searched from several starting structures in PBEsol, corrected for its size, and set against HSE06's band edges", "program": "VASP 6.6.1, with our DFT code for the band edges and the permittivity, and pydefect 0.10.1 for the correction", "known_error": "Twenty donors' levels were 0.15 eV from measured ones on average, but the seven deeper than 0.1 eV were 0.4 off and the worst 1.4; formation energies were 0.5 eV off for Schottky and Frenkel pairs, nearly all in halides, and a like calculation of neutral oxygen vacancies was 0.8 eV off."}, "notes": ["Only the nearest neighbours are listed, so longer bonds may be left out. In such a compound of Ta, HSE06's gap may be too wide as well as too narrow, and the levels' depths err with it. The edges' error also passes into the formation energies of charged states, and of those with a shallow or localised carrier.", "The remaining notes are on the crystal's structure and ground state.", "The gap in r²SCAN is typically 20 to 30% too narrow, by our tests."], "caution": "Some of these results are doubtful; see the notes after them.", "structure": {"cell": {"a": 17.264, "b": 4.87, "c": 5.556, "beta": 91.38}, "sites": [["Sn", "4e", 0, 0.2289, 0.25], ["Ta", "8f", 0.1699, 0.2434, 0.6635], ["O", "8f", 0.073, 0.08, 0.5945], ["O", "8f", 0.1442, 0.4594, 0.928], ["O", "8f", 0.2188, 0.062, 0.3515]], "relaxed_in": "r²SCAN", "starting_structure": "a calculated one from the Materials Project"}, "values": {"host_band_gap_eV": 3.03, "stable_charges": [1, 0], "further_charges_may_be_stable": true, "transition_levels": [{"charges": "+1/0", "above_valence_band_eV": 2.6, "below_conduction_band_eV": 0.43, "kind": "electron localised at the defect"}], "formation_energy_with_fermi_level_at_valence_band_top_eV": {"+1": -1.18, "0": 1.43}, "formation_energy_with_fermi_level_in_mid_gap_eV": 0.34, "growth_for_these_energies": {"favours_the_defect": "most", "chemical_potentials_from_elements_at_0_K_eV": {"F": -3.61, "O": -2.83}, "in_equilibrium_with": ["elemental Sn", "solid TaO₂F from our own calculations"]}, "unpaired_electrons": {"+1": 0, "0": 1}, "capture_of_a_carrier": {"charge_before": 0, "captures": "hole", "zero_phonon_line_eV": 2.6, "relaxation_energy_eV": 0.67, "mean_phonon_energy_meV": 83, "huang_rhys_factor": 8.0, "classical_barrier_to_nonradiative_capture_eV": 1.4, "emission_peak_if_radiative_eV": 1.93, "emission_width_at_300_K_eV": 0.58}}, "ground_state": {"method": "r²SCAN", "program": "our DFT code", "energy_above_hull_meV_per_atom": 0, "magnetic_order": "none"}, "notes_on_the_results": {"notes": ["Charges from +1 to −1 were calculated, in a supercell of 72 atoms whose images lie 10.4 Å apart. There, at one mean-value k-point, away from Γ, VASP relaxed ten defect structures with PBEsol, and then, with r²SCAN, the best at each charge that the defect held. A relaxation stops, often at its first step in the second functional, once it is predicted to gain under 4 meV more in the first or 8 meV in the second, and that gain is counted. One that runs out of steps may have up to 50 meV left. The size correction (after Kumagai and Oba) uses a static permittivity of 21 to 123 by axis. Of three sites it is on the one that is lowest at a charge of +1, by 0.03 and 0.23 eV in PBEsol. Its other charges were started only there, and on another site its levels may differ.", "Aligned by the mean electrostatic potential, HSE06's valence-band top lies 0.29 eV below r²SCAN's, and its conduction-band bottom 0.33 eV above r²SCAN's, whose gap is 2.42 eV with the supercell's settings. These values leave out spin–orbit coupling, which narrows the ground state's gap by 0.05 eV. Unless it is said below, a deep level stays put while those edges move, so its depth changes by that edge's shift.", "At the level (+1/0) the electron is localised on a single Ta (one with 1 F and 5 O neighbours). Its energy is taken from the orbital that it fills, in the distorted cell with that orbital empty, since r²SCAN would spread it out, and moves with the conduction-band bottom from r²SCAN to HSE06. It isn't known whether the defect can turn negative, since no starting structure put a second electron into the first one's distortion.", "At a charge of +1, it has 1 Ta at 2.02 Å and 1 Sn at 2.36 Å, where O had 1 Ta at 1.88 Å and 1 Sn at 2.16 Å. At a charge of 0 the defect has the localised electron. 63% of its orbital is on one Ta, with 8% on another Ta nearby. The first Ta's 5 bonds to O, of 1.85 to 2.14 Å, lengthen by between 0.00 and 0.09 Å, and its bond to F, of 2.02 Å, lengthens by 0.05 Å.", "At a charge of 0 the defect can capture a hole from the valence-band top, which frees 2.60 eV. The atoms then move, by 1.6 amu^½ Å in mass-weighted distance, and give 0.67 eV to phonons, so the emission peaks at 1.93 eV. Of that relaxation, 0.29 eV is the correction for the cell's size, mostly for the ions' polarisation beyond it. The motion and its forces are only those within the cell. By the forces that set off that motion, the phonons' mean energy is 83 meV, and so the Huang–Rhys factor is 8.0. That makes the band 0.56 eV wide at half its height in the cold, and 0.58 eV at 300 K. The two states' parabolas cross 1.4 eV up, which is the classical barrier to capture without light. Any error in HSE06's gap passes into these energies. Stiff modes rule the phonons' mean energy, so the Huang–Rhys factor is a lower bound. The hole is taken from its band's edge, though by this method it first traps itself in this crystal, by 0.38 eV, which would lower the zero-phonon line by as much. In our tests in GaN, this method's emission peaks were 0.15 to 0.9 eV too low.", "At a charge of −1 the extra electrons spread widely from each of the search's usual starting structures that settled in PBEsol, whose conduction band lies too low. So four distorted starting structures were relaxed again at a k-point where that band lies 0.16 eV higher. None gave a settled structure with those electrons localised in the gap. A DX centre isn't ruled out.", "By this method an electron also traps itself in the perfect crystal, by perhaps 0.19 eV, so no more than the rest of its depth binds it to the defect.", "F₂ and O₂ are taken as no richer than at 1000 K and 1 bar, and all else is at 0 K. With the Fermi level less than 1.18 eV above the valence-band top its energy is below zero, so it would form until it had pushed the Fermi level back.", "The remaining notes are on the crystal's structure and ground state.", "The crystal's relaxation began in space group Cc with 18 atoms in the primitive cell, and ended within 0.03 Å of the higher symmetry of space group C2/c."]}, "run_times": {"this_property": ["Our DFT code, r²SCAN single point (18 atoms, 36 k-points): 8 s on 4 vCPUs (AMD EPYC).", "Our DFT code, HSE06 single point with band energies (18 atoms, 36 k-points, bands at 3 k-points): 67 s on 16 vCPUs (AMD EPYC).", "Our DFT code, r²SCAN single point with band energies (18 atoms, 100 k-points, bands at 4 k-points): 13 s on 4 vCPUs (AMD EPYC).", "Our DFT code, r²SCAN DFPT Γ-point phonons, permittivity and Born charges with their ground state (18 atoms, 72 k-points, further k-points of its own for the field's response): 49 s on 16 vCPUs (AMD EPYC).", "pydefect, finite-size charge corrections, 12 runs: 2 to 4 s each on 4 vCPUs (AMD EPYC), summing to 32 s.", "Its runs, timed or not, include those on the perfect crystal, and any on an element, but not those behind its hull of competing phases."]}}